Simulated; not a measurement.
{"formula": "LaCu2AlSn", "space_group": "P4/nmm", "property": "electric field gradients and quadrupole couplings", "method": {"name": "r²SCAN", "program": "dft", "known_error": "In our tests on 74 crystals, 83 quadrupole couplings of various elements lay typically 10% from the measured ones, and within 25% four times in five, though small ones can be far off."}, "notes": ["The gradients are for atoms at rest. Vzz is the tensor's principal value of largest size. A coupling is the size of eQVzz/h, for the isotope's tabulated quadrupole moment Q (Stone, IAEA, INDC(NDS)-0833, 2021). A site's number counts its element's sites in the structure's order.", "Spin–orbit coupling is left out, which can move the gradients at and beside Sn. In our tests it moved some heavy elements' by next to nothing, and Bi's in Bi₂Se₃ by over half."], "caution": "Some of these results are doubtful; see the notes after them.", "values": {"sites": {"La": {"Vzz_1e21_V_per_m2": 5.28, "asymmetry": 0.0, "isotope": "139La", "quadrupole_coupling_size_MHz": 26.3, "highest_NQR_line_MHz": 5.63}, "Cu1": {"Vzz_1e21_V_per_m2": -1.26, "asymmetry": 0.0, "Vzz_axis": "along c", "isotope": "63Cu", "quadrupole_coupling_size_MHz": 6.69, "highest_NQR_line_MHz": 3.35}, "Cu2": {"Vzz_1e21_V_per_m2": 1.01, "asymmetry": 0.0, "Vzz_axis": "along c (towards a neighbouring Sn)", "isotope": "63Cu", "quadrupole_coupling_size_MHz": 5.39, "highest_NQR_line_MHz": 2.7}, "Al": {"Vzz_1e21_V_per_m2": -1.22, "asymmetry": 0.0, "isotope": "27Al", "quadrupole_coupling_size_MHz": 4.32, "highest_NQR_line_MHz": 1.3}, "Sn": {"Vzz_1e21_V_per_m2": 5.96, "asymmetry": 0.0}}}, "structure": {"origin_choice": 2, "cell": {"a": 4.367, "c": 10.48}, "sites": [["La", "2c", 0.25, 0.25, 0.253], ["Cu", "2a", 0.75, 0.25, 0], ["Cu", "2c", 0.25, 0.25, 0.6174], ["Al", "2b", 0.75, 0.25, 0.5], ["Sn", "2c", 0.25, 0.25, 0.8644]], "relaxed_in": "r²SCAN", "starting_structure": "a calculated one from the Open Quantum Materials Database"}, "ground_state": {"method": "r²SCAN", "program": "dft", "energy_above_hull_meV_per_atom": 41, "magnetic_order": "none"}, "notes_on_the_results": {"notes": ["By Löwdin's projections, Cu1's d orbitals hold 9.74 electrons, and dxy + dx²−y² − (dxz + dyz)/2 − dz² is +0.02, with z along the axis of Vzz; Cu2's d orbitals hold 9.69 electrons, and dxy + dx²−y² − (dxz + dyz)/2 − dz² is 0.00, with z along the axis of Vzz. These counts move charge from anions to cations, so they compare only between sites with like neighbours, and to about 0.03 electron. A positive imbalance makes Vzz more positive, but uneven p orbitals, which aren't counted, often outweigh it.", "At La, Al and Sn, a coarser mesh of k-points may change the gradient by up to a quarter, or by 0.04 × 10²¹ V/m² where it is small."]}, "run_times": {"this_property": ["r²SCAN single point with electric field gradients, 2 runs (10 atoms): 12 s (968 k-points) and 17 s (1,960 k-points) on 16 vCPUs (AMD EPYC).", "r²SCAN single point (10 atoms, 432 k-points): 27 s on 4 vCPUs (AMD EPYC).", "Together these used 9.5 vCPU-minutes."]}}